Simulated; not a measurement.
{"formula": "AsSeI", "space_group": "P2_1/c", "property": "the gap in a hybrid whose share of exact exchange follows the crystal's screening", "method": {"name": "a dielectric-dependent hybrid, starting from the crystal as relaxed in r²SCAN+rVV10", "program": "dft", "run_in": "DD-r²SCANH with spin–orbit coupling", "in_general": "DD-r²SCANH is r²SCAN with a share 1/ε∞ of exact exchange at every range. Elements beyond Ni bring spin–orbit coupling, except beside some lanthanides. Zero-point motion, narrowing wide gaps by up to 1 eV, is omitted. Allowing for both, over 39 solids (Riemelmoser et al., 2026, Nat. Commun. 17, 8323) its mean error was 0.1 eV for gaps under 4.5 eV and 0.4 above. HSE06 rivals it only below 2 eV. The DFT code gives the permittivity and the levels, and our own scripts find the band edges among them.", "caveats": ["This hybrid has no fitted number, but its authors chose r²SCAN as its base by agreement with measured band gaps, and this crystal may have been among those compared."]}, "caution": "Some of these results are doubtful; see the notes after them.", "structure": {"cell": {"a": 8.903, "b": 4.097, "c": 13.001, "beta": 130.51}, "sites": [["As", "4e", 0.2207, 0.1269, 0.3616], ["Se", "4e", 0.0882, 0.5458, 0.1853], ["I", "4e", 0.3587, -0.0036, 0.0808]], "relaxed_in": "r²SCAN+rVV10", "starting_structure": "a measured one from the Crystallography Open Database"}, "values": {"band_gap_by_DD-r²SCANH_in_eV": 2.12, "excess_of_the_least_direct_gap_over_the_band_gap_by_DD-r²SCANH_in_eV": 0.05, "electronic_permittivity_by_r²SCAN": 8.76}, "notes_on_the_results": {"notes": ["The DFT code calculated the crystal as relaxed in r²SCAN+rVV10, with no atom moved, in the dielectric-dependent hybrid DD-r²SCANH, which here is r²SCAN with 11.4% exact exchange at every range.", "That share is the inverse of the electronic permittivity, which by perturbation theory in r²SCAN is 8.76, the mean of the principal values 5.77, 9.56 and 10.95. One share is a rough description of screening that differs so much by direction.", "Band gap in DD-r²SCANH, with spin–orbit coupling: 2.12 eV, indirect, from Γ to a point near k = (0.52, 0, −0.09). The least direct gap is 2.17 eV, at a point near k = (0.52, 0, −0.09). Without the coupling the band gap is 2.17 eV. The change that the coupling makes was found on a coarser k-mesh. Here k is in the reciprocal axes of the conventional cell."]}, "run_times": {"this_calculation": ["r²SCAN DFPT permittivity and Born charges with their ground state (12 atoms, 40 k-points, 432-point k-mesh for the field's response in a reduced basis): 12 min on 16 vCPUs (Intel Xeon).", "r²SCAN-based global hybrid single point with band energies, 2 runs (12 atoms, bands at 3 k-points): 64 s (18 k-points) and 88 s (30 k-points) on 16 vCPUs (AMD EPYC).", "r²SCAN+SOC single point with band energies (12 atoms, 16 k-points, with a search for the band edges over many further k-points): 12 min on 16 vCPUs (AMD EPYC).", "r²SCAN-based global hybrid+SOC single point with band energies (12 atoms, 18 k-points, bands at 3 k-points): 6.3 min on 32 vCPUs (AMD EPYC).", "Together these used 10 vCPU-hours."]}}